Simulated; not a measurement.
{"series": "on bare Cu(100): MCl₅ dissociates at its bond to Cl", "what_changes": "the central atom M", "about": "These values are gathered from the members' own records, and the series may have further members that aren't given here. A pair of members is compared in the methods that have both. The methods disagree on it if two put it in opposite orders, each by more than any stated margin, and it's otherwise too close to tell if one is within that margin. Signs are counted likewise. A percentage is null where the mean size is within the margin. Agreement between methods doesn't show that they're right.", "quantities": [{"quantity": "the barrier from the lowest earlier minimum on the surface to the saddle, in eV", "methods_and_checks": ["Plane-wave PAW DFT on slabs in the DFT code, with no zero-point terms. A learned potential proposed the structures, r²SCAN+rVV10 converged them, and any other method is a single point on those. This sort of step missed our check against measurements. Against 10 barriers from the gas to the dissociation of H₂, CH₄ and NH₃ on elemental metals, derived from experiments, r²SCAN+rVV10 was off by 0.34 eV on average (55% of their mean size), and too low in 9. Of 24 differences over 0.3 eV between those cases, r²SCAN+rVV10 had the right sign in 24, and was off by 0.26 eV (35%) on average. Most of the references are for a rigid face, where ours relaxes. That of H₂ on Ru is on the way in from the gas, where ours is a later saddle. No precursor was checked. RPBE has no dispersion term, so can put a state that dispersion binds, as it does a large adsorbed molecule, far too high. The methods' agreement is therefore also counted without it."], "members": [{"member": "Mo", "note": "Its own record lists a doubt. Its saddle is very loose, or another motion's.", "r²SCAN+rVV10": 0.25, "rev-vdW-DF2": 0.22, "RPBE": 0.2}, {"member": "W", "r²SCAN+rVV10": 0.19, "rev-vdW-DF2": 0.24, "RPBE": 0.22}], "agreement": {"margin": 0.03, "all methods but RPBE": {"on_each_member's_sign": {"agree": 2, "disagree": 0}, "on_each_pair's_order": {"agree": 0, "disagree": 0, "too_close_to_tell": 1}}, "all methods": {"on_each_member's_sign": {"agree": 2, "disagree": 0}, "on_each_pair's_order": {"agree": 0, "disagree": 0, "too_close_to_tell": 1}}, "rev-vdW-DF2 against r²SCAN+rVV10": {"on_each_member's_sign": {"agree": 2, "disagree": 0}, "on_each_pair's_order": {"agree": 0, "disagree": 0, "too_close_to_tell": 1}, "mean_difference": 0.01, "mean_absolute_difference_as_percent_of_the_mean_size": 18.2, "mean_absolute_difference_in_changes_between_members_as_percent_of_their_mean_size": 133.3}, "RPBE against r²SCAN+rVV10": {"on_each_member's_sign": {"agree": 2, "disagree": 0}, "on_each_pair's_order": {"agree": 0, "disagree": 0, "too_close_to_tell": 1}, "mean_difference": -0.01, "mean_absolute_difference_as_percent_of_the_mean_size": 18.2, "mean_absolute_difference_in_changes_between_members_as_percent_of_their_mean_size": 133.3}}}, {"quantity": "the largest rise on the whole way from the reactants to the products, any desorption included, in eV", "methods_and_checks": ["Plane-wave PAW DFT on slabs in the DFT code, with no zero-point terms. A learned potential proposed the structures, r²SCAN+rVV10 converged them, and any other method is a single point on those. This sort of step missed our check against measurements. Against 10 barriers from the gas to the dissociation of H₂, CH₄ and NH₃ on elemental metals, derived from experiments, r²SCAN+rVV10 was off by 0.34 eV on average (55% of their mean size), and too low in 9. Of 24 differences over 0.3 eV between those cases, r²SCAN+rVV10 had the right sign in 24, and was off by 0.26 eV (35%) on average. Most of the references are for a rigid face, where ours relaxes. That of H₂ on Ru is on the way in from the gas, where ours is a later saddle. No precursor was checked. RPBE has no dispersion term, so can put a state that dispersion binds, as it does a large adsorbed molecule, far too high. The methods' agreement is therefore also counted without it."], "members": [{"member": "Mo", "note": "Its own record lists a doubt. Its saddle is very loose, or another motion's.", "r²SCAN+rVV10": 0.25, "rev-vdW-DF2": 0.22, "RPBE": 0.2}, {"member": "W", "r²SCAN+rVV10": 0.19, "rev-vdW-DF2": 0.24, "RPBE": 0.22}], "agreement": {"margin": 0.03, "all methods but RPBE": {"on_each_member's_sign": {"agree": 2, "disagree": 0}, "on_each_pair's_order": {"agree": 0, "disagree": 0, "too_close_to_tell": 1}}, "all methods": {"on_each_member's_sign": {"agree": 2, "disagree": 0}, "on_each_pair's_order": {"agree": 0, "disagree": 0, "too_close_to_tell": 1}}, "rev-vdW-DF2 against r²SCAN+rVV10": {"on_each_member's_sign": {"agree": 2, "disagree": 0}, "on_each_pair's_order": {"agree": 0, "disagree": 0, "too_close_to_tell": 1}, "mean_difference": 0.01, "mean_absolute_difference_as_percent_of_the_mean_size": 18.2, "mean_absolute_difference_in_changes_between_members_as_percent_of_their_mean_size": 133.3}, "RPBE against r²SCAN+rVV10": {"on_each_member's_sign": {"agree": 2, "disagree": 0}, "on_each_pair's_order": {"agree": 0, "disagree": 0, "too_close_to_tell": 1}, "mean_difference": -0.01, "mean_absolute_difference_as_percent_of_the_mean_size": 18.2, "mean_absolute_difference_in_changes_between_members_as_percent_of_their_mean_size": 133.3}}}, {"quantity": "the saddle's energy from the gas, in eV", "methods_and_checks": ["Plane-wave PAW DFT on slabs in the DFT code, with no zero-point terms. A learned potential proposed the structures, r²SCAN+rVV10 converged them, and any other method is a single point on those. This sort of step missed our check against measurements. Against 10 barriers from the gas to the dissociation of H₂, CH₄ and NH₃ on elemental metals, derived from experiments, r²SCAN+rVV10 was off by 0.34 eV on average (55% of their mean size), and too low in 9. Of 24 differences over 0.3 eV between those cases, r²SCAN+rVV10 had the right sign in 24, and was off by 0.26 eV (35%) on average. Most of the references are for a rigid face, where ours relaxes. That of H₂ on Ru is on the way in from the gas, where ours is a later saddle. No precursor was checked. RPBE has no dispersion term, so can put a state that dispersion binds, as it does a large adsorbed molecule, far too high. The methods' agreement is therefore also counted without it."], "members": [{"member": "Mo", "note": "Its own record lists a doubt. Its saddle is very loose, or another motion's.", "r²SCAN+rVV10": -4.2, "rev-vdW-DF2": -2.96, "RPBE": -1.3}, {"member": "W", "r²SCAN+rVV10": -3.24, "rev-vdW-DF2": -2.22, "RPBE": -0.46}], "agreement": {"margin": 0.03, "all methods but RPBE": {"on_each_member's_sign": {"agree": 2, "disagree": 0}, "on_each_pair's_order": {"agree": 1, "disagree": 0}}, "all methods": {"on_each_member's_sign": {"agree": 2, "disagree": 0}, "on_each_pair's_order": {"agree": 1, "disagree": 0}}, "rev-vdW-DF2 against r²SCAN+rVV10": {"on_each_member's_sign": {"agree": 2, "disagree": 0}, "on_each_pair's_order": {"agree": 1, "disagree": 0}, "mean_difference": 1.13, "mean_absolute_difference_as_percent_of_the_mean_size": 30.4, "mean_absolute_difference_in_changes_between_members_as_percent_of_their_mean_size": 22.9}, "RPBE against r²SCAN+rVV10": {"on_each_member's_sign": {"agree": 2, "disagree": 0}, "on_each_pair's_order": {"agree": 1, "disagree": 0}, "mean_difference": 2.84, "mean_absolute_difference_as_percent_of_the_mean_size": 76.3, "mean_absolute_difference_in_changes_between_members_as_percent_of_their_mean_size": 12.5}}}, {"quantity": "the adsorption energy, in eV", "methods_and_checks": ["Plane-wave PAW DFT on slabs in the DFT code, with no zero-point terms. A learned potential proposed the structures, r²SCAN+rVV10 converged them, and any other method is a single point on those. This sort of step missed our check against measurements. Against 10 barriers from the gas to the dissociation of H₂, CH₄ and NH₃ on elemental metals, derived from experiments, r²SCAN+rVV10 was off by 0.34 eV on average (55% of their mean size), and too low in 9. Of 24 differences over 0.3 eV between those cases, r²SCAN+rVV10 had the right sign in 24, and was off by 0.26 eV (35%) on average. Most of the references are for a rigid face, where ours relaxes. That of H₂ on Ru is on the way in from the gas, where ours is a later saddle. No precursor was checked. RPBE has no dispersion term, so can put a state that dispersion binds, as it does a large adsorbed molecule, far too high. The methods' agreement is therefore also counted without it."], "members": [{"member": "Mo", "note": "Its own record lists a doubt.", "r²SCAN+rVV10": -4.45, "rev-vdW-DF2": -3.17, "RPBE": -1.5}, {"member": "W", "r²SCAN+rVV10": -3.44, "rev-vdW-DF2": -2.46, "RPBE": -0.68}], "agreement": {"margin": 0.03, "all methods but RPBE": {"on_each_member's_sign": {"agree": 2, "disagree": 0}, "on_each_pair's_order": {"agree": 1, "disagree": 0}}, "all methods": {"on_each_member's_sign": {"agree": 2, "disagree": 0}, "on_each_pair's_order": {"agree": 1, "disagree": 0}}, "rev-vdW-DF2 against r²SCAN+rVV10": {"on_each_member's_sign": {"agree": 2, "disagree": 0}, "on_each_pair's_order": {"agree": 1, "disagree": 0}, "mean_difference": 1.13, "mean_absolute_difference_as_percent_of_the_mean_size": 28.6, "mean_absolute_difference_in_changes_between_members_as_percent_of_their_mean_size": 29.7}, "RPBE against r²SCAN+rVV10": {"on_each_member's_sign": {"agree": 2, "disagree": 0}, "on_each_pair's_order": {"agree": 1, "disagree": 0}, "mean_difference": 2.85, "mean_absolute_difference_as_percent_of_the_mean_size": 72.4, "mean_absolute_difference_in_changes_between_members_as_percent_of_their_mean_size": 18.8}}}, {"quantity": "the reaction energy, in eV", "methods_and_checks": ["Plane-wave PAW DFT on slabs in the DFT code, with no zero-point terms. A learned potential proposed the structures, r²SCAN+rVV10 converged them, and any other method is a single point on those. This sort of step missed our check against measurements. Against 10 barriers from the gas to the dissociation of H₂, CH₄ and NH₃ on elemental metals, derived from experiments, r²SCAN+rVV10 was off by 0.34 eV on average (55% of their mean size), and too low in 9. Of 24 differences over 0.3 eV between those cases, r²SCAN+rVV10 had the right sign in 24, and was off by 0.26 eV (35%) on average. Most of the references are for a rigid face, where ours relaxes. That of H₂ on Ru is on the way in from the gas, where ours is a later saddle. No precursor was checked. RPBE has no dispersion term, so can put a state that dispersion binds, as it does a large adsorbed molecule, far too high. The methods' agreement is therefore also counted without it."], "members": [{"member": "Mo", "note": "Its own record lists a doubt.", "r²SCAN+rVV10": -4.91, "rev-vdW-DF2": -3.44, "RPBE": -1.61}, {"member": "W", "r²SCAN+rVV10": -3.84, "rev-vdW-DF2": -2.81, "RPBE": -0.93}], "agreement": {"margin": 0.03, "all methods but RPBE": {"on_each_member's_sign": {"agree": 2, "disagree": 0}, "on_each_pair's_order": {"agree": 1, "disagree": 0}}, "all methods": {"on_each_member's_sign": {"agree": 2, "disagree": 0}, "on_each_pair's_order": {"agree": 1, "disagree": 0}}, "rev-vdW-DF2 against r²SCAN+rVV10": {"on_each_member's_sign": {"agree": 2, "disagree": 0}, "on_each_pair's_order": {"agree": 1, "disagree": 0}, "mean_difference": 1.25, "mean_absolute_difference_as_percent_of_the_mean_size": 28.6, "mean_absolute_difference_in_changes_between_members_as_percent_of_their_mean_size": 41.1}, "RPBE against r²SCAN+rVV10": {"on_each_member's_sign": {"agree": 2, "disagree": 0}, "on_each_pair's_order": {"agree": 1, "disagree": 0}, "mean_difference": 3.1, "mean_absolute_difference_as_percent_of_the_mean_size": 71.0, "mean_absolute_difference_in_changes_between_members_as_percent_of_their_mean_size": 36.4}}}]}